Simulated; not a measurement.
{"formula": "HfMn2Pt5", "space_group": "I4/mmm", "property": "altermagnetism and spin splitting", "method": {"name": "r²SCAN", "program": "dft", "known_error": "Its classing of a given order agreed with a second analysis for all 137 antiferromagnets in our tests, so it is as sure as the calculated order and structure."}, "notes": ["In the calculated order, spins are opposed in all of the Mn–Mn pairs at 2.82 Å and in none at 3.99 Å. The real crystal's pattern can be another.", "The values leave out spin–orbit coupling.", "The remaining notes are on the crystal's structure and ground state.", "r²SCAN can give a metal moments that are too large, or that the real one lacks, and can choose the wrong order."], "structure": {"cell": {"a": 3.99, "c": 15.485}, "sites": [["Hf", "2a", 0, 0, 0], ["Mn", "4e", 0, 0, 0.2527], ["Pt", "2b", 0, 0, 0.5], ["Pt", "8g", 0, 0.5, 0.1308]], "relaxed_in": "r²SCAN", "starting_structure": "a calculated one from the Alexandria database"}, "values": {"is_altermagnet": false, "largest_spin_moment_within_a_sphere_μB": 3.98}, "ground_state": {"method": "r²SCAN", "program": "dft", "energy_above_hull_meV_per_atom": 36, "magnetic_order": "antiferromagnetic"}, "notes_on_the_results": {"notes": ["It isn't an altermagnet, since a translation takes one spin's atoms to the other's, which makes the two spins' bands the same at every k-point. None of the orders that were searched is one."]}}